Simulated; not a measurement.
{"formula": "YbCd", "space_group": "Pm-3m", "property": "surface energy and work function", "of": {"face": "(1 1 0)", "termination": "YbCd, with YbCd at 2.65 Å beneath it as cut"}, "method": {"name": "r²SCAN on a slab", "program": "dft", "known_error": "In our r²SCAN tests, work functions were 0.2 eV too low on average and up to 0.7 (37 faces of 16 crystals), and five elements' mean surface energies within 21% of measurement; compounds' are untested."}, "notes": ["The surface stress is rough: in our test on one face of a metal, it went from 0.8 to 1.9 N/m with the mesh and the thickness.", "The cut breaks 20.2 Yb–Cd (3.24 Å), 10.1 Cd–Cd (3.74 Å) and 10.1 Yb–Yb (3.74 Å) bonds per nm², for the two new faces together.", "The slab is bare and stoichiometric. A learned potential (PET-OMat) chose its cut and starting positions, from which r²SCAN relaxed it. A reconstruction may have been missed, and no other thickness was tried.", "The values leave out spin–orbit coupling.", "The remaining notes are on the crystal's structure and ground state.", "r²SCAN binds trivalent Yb too weakly, by about 0.6 eV for each Yb atom beyond its usual error, and divalent YbCl₂ by 0.4, in our tests against measurement. It also puts Yb's filled 4f levels too high, which narrows the gap of a compound of divalent Yb or closes it."], "caution": "The crystal's structure or ground state is in some doubt; see the notes after the results.", "values": {"surface_energy_J_per_m2": 0.84, "work_function_eV": 3.31, "tensile_surface_stress_averaged_over_directions_N_per_m": 0.3, "outer_atoms_move_out_from_slab_middle_A": {"Cd": -0.1, "Yb": 0.02}}, "structure": {"cell": {"a": 3.743}, "sites": [["Yb", "1a", 0, 0, 0], ["Cd", "1b", 0.5, 0.5, 0.5]], "relaxed_in": "r²SCAN", "starting_structure": "a calculated one from the Materials Project", "slab": {"atoms": 12, "thickness_A": 15.9, "surface_cell": {"a": 3.74, "b": 5.29, "gamma": 90.0}}}, "ground_state": {"method": "r²SCAN", "program": "dft", "energy_above_hull_meV_per_atom": 0, "magnetic_order": "none"}, "notes_on_the_results": {"notes": ["The remaining notes are on the crystal's structure and ground state.", "Spin–orbit coupling takes the ground state's density of states at the Fermi level from 1.05 to 2.10 per eV per atom. So large a change may come from a sharp peak, and is then unreliable."]}, "run_times": {"this_property": ["The learned potential PET-OMat, first guess at the structure, which DFT may not use (2 atoms): 9 s on 4 vCPUs (AMD EPYC).", "The learned potential PET-OMat, screening and relaxations of candidate slabs, 3 runs (at most 112 atoms): from 15 s (1 face) to 46 s (8 faces) on 16 vCPUs, summing to 79 s.", "r²SCAN relaxation in a fixed cell, 4 runs (cell with vacuum): from 17 s (12 atoms, 70 k-points, 4 steps) to 59 s (28 atoms, 28 k-points, 5 steps) on 16 vCPUs (AMD EPYC), summing to 1.9 min.", "r²SCAN relaxation in a fixed cell (8 atoms, 100 k-points, cell with vacuum, 4 steps): 38 s on 4 vCPUs (AMD EPYC).", "r²SCAN single point, 3 runs (cell with vacuum): from 21 s (12 atoms, 165 k-points) to 63 s (28 atoms, 66 k-points) on 16 vCPUs (AMD EPYC), summing to 1.8 min.", "r²SCAN single point, 7 runs: from 12 s (2 atoms, 4,050 k-points) to 78 s (4 atoms, 1,980 k-points) on 4 vCPUs (AMD EPYC), summing to 4.9 min.", "Together these used 1.7 vCPU-hours.", "These runs were for 5 cuts of its faces together."]}}